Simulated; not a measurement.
{"formula": "InAl2N3", "space_group": "Cmc2_1", "property": "Seebeck coefficient against doping and temperature", "of": {"carriers": "holes"}, "method": {"name": "Boltzmann equation at a constant relaxation time, on r²SCAN's bands with spin–orbit coupling", "program": "The DFT code and BoltzTraP2 26.3.1"}, "notes": ["BoltzTraP2 interpolated the bands from 297 k-points that symmetry leaves distinct, and misses further points near the edges by about 1 meV.", "Each mass is that of one parabolic band with as many holes and the same conductivity or Seebeck coefficient.", "The values without an axis are for grains of all orientations side by side.", "While one sign of carrier conducts, the coefficient depends on how the relaxation time changes with energy, and not on its length. The second set of values has scattering in proportion to the density of states, which in doped crystals missed measurements by more, nearly always falling short, and sometimes had the wrong sign.", "Doping only moves the Fermi level in the static crystal's bands, which is crude at 10²¹ per cm³. Phonon drag and polarons are left out, and whether the crystal can be so doped or so heated isn't calculated.", "The remaining notes are on the crystal's structure and ground state.", "The gap in r²SCAN is typically 20 to 30% too narrow, by our tests."], "caution": "Some of these results are doubtful; see the notes after them.", "values": {"net_doping_per_cm3": [1e+18, 1e+19, 1e+20, 1e+21], "seebeck_coefficient_microvolt_per_K": {"300 K": [621, 426, 258, 152], "600 K": [794, 596, 402, 221], "900 K": [850, 652, 454, 261]}, "seebeck_coefficient_with_scattering_by_density_of_states_microvolt_per_K": {"300 K": [489, 293, 115, 51], "600 K": [645, 447, 256, 112], "900 K": [741, 543, 347, 174]}, "seebeck_coefficient_by_axis_microvolt_per_K": {"a": {"300 K": [668, 472, 291, 150], "600 K": [803, 605, 409, 222], "900 K": [853, 655, 457, 262]}, "b": {"300 K": [666, 470, 289, 150], "600 K": [804, 606, 410, 223], "900 K": [855, 656, 458, 264]}, "c": {"300 K": [593, 399, 234, 153], "600 K": [786, 588, 395, 220], "900 K": [847, 648, 451, 259]}}, "conductivity_over_relaxation_time_1e18_per_ohm_m_s": {"300 K": [0.017, 0.17, 1.6, 14], "600 K": [0.013, 0.13, 1.3, 12], "900 K": [0.011, 0.11, 1.1, 11]}, "conductivity_over_relaxation_time_by_axis_1e18_per_ohm_m_s": {"a": {"300 K": [0.0095, 0.096, 0.97, 10], "600 K": [0.0091, 0.091, 0.91, 8.8], "900 K": [0.0078, 0.078, 0.78, 7.5]}, "b": {"300 K": [0.01, 0.1, 1.0, 10], "600 K": [0.0095, 0.095, 0.95, 9.2], "900 K": [0.0082, 0.082, 0.82, 8.0]}, "c": {"300 K": [0.032, 0.31, 2.7, 21], "600 K": [0.021, 0.21, 2.1, 19], "900 K": [0.017, 0.17, 1.7, 17]}}, "fermi_level_below_the_valence_band_top_eV": {"300 K": [-0.11, -0.05, 0.01, 0.1], "600 K": [-0.31, -0.19, -0.07, 0.06], "900 K": [-0.55, -0.37, -0.19, 0.0]}, "conductivity_mass_in_electron_masses": {"300 K": [1.6, 1.7, 1.8, 2.0], "600 K": [2.1, 2.1, 2.1, 2.3], "900 K": [2.5, 2.5, 2.5, 2.6]}, "seebeck_mass_in_electron_masses": {"300 K": [2.7, 2.8, 3.4, 6.2], "600 K": [5.1, 5.2, 5.3, 5.8], "900 K": [5.3, 5.3, 5.3, 5.3]}, "highest_power_factor_over_relaxation_time_1e10_W_per_m_K2_s": {"300 K": 32, "600 K": 61, "900 K": 73}, "doping_at_that_power_factor_per_cm3": {"300 K": 1e+21, "600 K": 1e+21, "900 K": 1e+21}, "seebeck_coefficient_at_that_power_factor_microvolt_per_K": {"300 K": 152, "600 K": 221, "900 K": 261}, "gap_of_these_bands_eV": 2.75}, "structure": {"cell": {"a": 9.76, "b": 5.612, "c": 5.199}, "sites": [["In", "4a", 0, 0.178, 0], ["Al", "8b", 0.1717, 0.3368, 0.4945], ["N", "4a", 0, 0.2014, 0.5799], ["N", "8b", 0.185, 0.3514, 0.13]], "relaxed_in": "r²SCAN", "starting_structure": "a calculated one from the Materials Project"}, "ground_state": {"method": "r²SCAN", "program": "dft", "energy_above_hull_meV_per_atom": 8, "magnetic_order": "none"}, "notes_on_the_results": {"notes": ["The bands have a gap of 2.75 eV, against a gap of 2.75 eV without spin–orbit coupling.", "Within 0.3 eV of their top, the valence bands have maxima at Γ (one valley), at Γ (one valley, shared by 2 bands, 0.06 eV lower), at a point near k = (0.25, 0, 0.46) (2 valleys, 0.10 eV lower), at the zone-boundary point k = (0, 0, 0.5) (one valley, 0.11 eV lower) and further off at other points. Here k is in the reciprocal axes of the conventional cell. Valleys with a barrier of under 15 meV between them count as one.", "The highest power factor is sought among the dopings of 10¹⁷ to 10²¹ per cm³ that give the coefficient the carriers' own sign, and leave the Fermi level within 0.5 eV of the gap. At 300, 600 and 900 K it is still rising at one of those limits."], "on_the_method": {"known_error": "In our only tests with gaps over 1 eV in r²SCAN, on three oxides and TiCoSb, whose gaps reach 2.2 eV, it fell short of all 14 measured coefficients, typically by a third."}}, "run_times": {"this_property": ["r²SCAN+SOC single point with band energies, 3 runs (12 atoms, 72 k-points): from 13 s (bands at 58 k-points) to 19 s (bands at 154 k-points) on 16 vCPUs (AMD EPYC), summing to 50 s.", "BoltzTraP2, band interpolation and Boltzmann transport (12 atoms, 18 bands, 297 irreducible k-points): 9 s on 4 vCPUs (AMD EPYC).", "BoltzTraP2, band interpolation and search for valleys (12 atoms, 18 bands, 297 irreducible k-points): 4 s on 4 vCPUs (AMD EPYC).", "Together these used 14 vCPU-minutes."]}}